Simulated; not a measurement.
{"formula": "BaPbTeO6", "space_group": "P312", "property": "relaxed structure and formation energy", "method": {"name": "r²SCAN", "program": "dft", "known_error": "On oxides and halides in our tests, it missed measured formation enthalpies by 0.07 eV per atom and volumes by 1% on average. Its competing phases and elements may have used any of our builds. Put on one zero, their energies agreed within 0.13 meV per atom in nine of ten, but about one magnetic run in fifty ended in another state."}, "notes": ["A learned potential took the relaxation's first steps, and DFT finished it. No distortion of lower symmetry was looked for, except any that an order of spins or orbitals brings, so the crystal may be unstable against one.", "The values with spin–orbit coupling rest on a further run, with no atom moved. All the others leave it out. In our tests on four compounds of Pb, formation energies lay 0.12 eV per atom below measured enthalpies on average without the coupling, and 0.03 below with it.", "The hull is built from a list of measured and predicted phases of these elements, in the same method. Most of those were relaxed by a learned potential and then loosely by DFT, which in a few left the potential's cell as it was.", "Without spin–orbit coupling, which lowers free atoms of Tl, Pb, Bi and Po, the cohesive energy is too high.", "The formation energy is relative to bcc Ba, fcc Pb, trigonal Te and O₂ molecules.", "Our list of phases has no other structure of this formula, so none was compared.", "The gap in r²SCAN is typically 20 to 30% too narrow, by our tests."], "values": {"formation_energy_eV_per_atom": -1.647, "energy_above_hull_meV_per_atom": 0, "cohesive_energy_eV_per_atom": 4.33, "band_gap_eV": 2.37, "gap_is_direct": false, "least_direct_gap_eV": 2.43, "density_g_per_cm3": 6.29, "volume_Å3_per_atom": 16.66, "magnetic_order": "none", "formation_energy_with_spin_orbit_eV_per_atom": -1.612, "band_gap_with_spin_orbit_eV": 2.38, "least_direct_gap_with_spin_orbit_eV": 2.44, "dimensions_of_bonding": 3, "is_polar": false, "nearest_neighbours_Å": {"Te–O": 1.94, "Pb–O": 2.18, "Ba–O": 2.72}, "neighbours": {"Ba": "6 O at 2.72 Å [BaO₆ octahedron, angles 84 to 101°]", "Pb": "6 O at 2.18 Å [PbO₆ octahedron, angles 74 to 97°]", "Te": "6 O at 1.94 Å [TeO₆ octahedron, angles 85 to 97°]", "O": "1 Te at 1.94 Å, 1 Pb at 2.18 Å (Te–O–Pb 101°) and 1 Ba at 2.72 Å"}, "lowest_mixture_of_other_formulas": [{"formula": "BaTeO4", "space_group": "Pbcn", "share_of_atoms": 0.667, "formation_energy_eV_per_atom": -1.948, "structure_is_from": "the Materials Project"}, {"formula": "PbO2", "space_group": "P4_2/mnm", "share_of_atoms": 0.333, "formation_energy_eV_per_atom": -0.964, "structure_is_from": "the Materials Project"}], "energy_above_that_mixture_meV_per_atom": -27}, "structure": {"cell": {"a": 5.497, "c": 5.728}, "sites": [["Ba", "1a", 0, 0, 0], ["Pb", "1d", "1/3", "2/3", 0.5], ["Te", "1f", "2/3", "1/3", 0.5], ["O", "6l", 0.3952, 0.0318, 0.6971]], "relaxed_in": "r²SCAN", "before_relaxation": {"source": "a calculated one, made by putting other elements into a structure from the Materials Project or the Crystallography Open Database and relaxing it with the learned potential PET-OMat", "space_group": "P312", "cell": {"a": 5.565, "c": 5.817}, "sites": [["Ba", "1a", 0, 0, 0], ["Pb", "1d", "1/3", "2/3", 0.5], ["Te", "1f", "2/3", "1/3", 0.5], ["O", "6l", 0.396, 0.032, 0.6982]]}}, "notes_on_the_results": {"notes": ["Through its 6 O, Ba shares corners with 6 Pb and 6 Te. Through its 6 O, Pb shares edges with 3 Te, and corners with 6 Ba. Through its 6 O, Te shares edges with 3 Pb, and corners with 6 Ba.", "The relaxed crystal is itself among the listed phases, one from OQMD.", "No moments survive from a start with parallel spins.", "The band gap is indirect, from a point near k = (0.66, −0.32, 0.24) to Γ. The least direct gap lies at Γ. Here k is in the reciprocal axes of the conventional cell."]}, "run_times": {"relaxation_and_ground_state": ["r²SCAN single point, 3 runs (9 atoms): from 9 s (4×4×4 k-mesh) to 16 s (7×7×7 k-mesh) on 4 vCPUs (Intel Xeon), summing to 36 s.", "r²SCAN relaxation (9 atoms, 4×4×4 k-mesh, 5 steps): 17 s on 4 vCPUs (Intel Xeon Platinum 8259CL).", "r²SCAN single point with band energies (9 atoms, 81 k-points, bands at 67 k-points): 9 s on 16 vCPUs (AMD EPYC).", "r²SCAN single point with band energies, 2 runs (9 atoms, 81 k-points): 7 s (bands at 15 k-points) and 9 s (bands at 21 k-points) on 4 vCPUs (Intel Xeon 6975P-C).", "r²SCAN+SOC single point with band energies (9 atoms, 4×4×4 k-mesh, bands at 10 k-points): 14 s on 4 vCPUs (AMD EPYC 9R45).", "Together these used 7.9 vCPU-minutes."]}}